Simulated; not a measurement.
{"formula": "Au8GeSb2", "space_group": "C2/m", "property": "Bader charges", "method": {"name": "r²SCAN, with Bader's analysis of the density", "program": "our DFT code", "known_error": "In our tests on over 100 crystals, our DFT code's and VASP's mean charges of an element differed by 0.01 e in the median, and by about 0.3 e at most, in perchlorates, where our DFT code's match a calculation with all the electrons."}, "notes": ["Sites are numbered by element in the order of the structure's list, and are given only where an element's atoms differ by 0.05 e or more.", "A Bader charge is not an oxidation state: in a salt it's usually smaller, and in an alloy it also counts how the atoms share the space.", "Our own script averages the atoms' charges, and gives any maximum of the density on a bond between two like atoms of a non-metal or metalloid to those atoms.", "Electrons between the atoms, as in an electride, count as an atom's unless the density has a maximum there.", "The values leave out spin–orbit coupling."], "values": {"mean_charges_e": {"Au": -0.25, "Ge": 0.61, "Sb": 0.68}, "charges_of_unlike_sites_e": {"Au1": -0.29, "Au2": -0.16, "Au3": -0.36, "Au4": -0.18}, "mean_basin_volumes_Å3": {"Au": 20.5, "Ge": 13.8, "Sb": 21.8}}, "structure": {"cell": {"a": 18.979, "b": 4.046, "c": 5.789, "beta": 95.73}, "sites": [["Au", "4i", 0.0757, 0, 0.4139], ["Au", "4i", 0.1348, 0, 0.8918], ["Au", "4i", 0.2652, 0, 0.1864], ["Au", "4i", 0.4656, 0, 0.2603], ["Ge", "2a", 0, 0, 0], ["Sb", "4i", 0.3231, 0, 0.638]], "relaxed_in": "r²SCAN", "starting_structure": "a calculated one from the Alexandria database"}, "ground_state": {"method": "r²SCAN", "program": "our DFT code", "energy_above_hull_meV_per_atom": 91, "magnetic_order": "none"}, "run_times": {"this_property": ["Our DFT code, r²SCAN single point with Bader charges (11 atoms, 392 k-points): 25 s on 16 vCPUs (Intel Xeon)."]}}